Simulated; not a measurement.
{"formula": "CuHPO4", "space_group": "R-3", "property": "surface energy and band edges", "of": {"face": "(1 1 -2 0)", "termination": "O, with PO at 1.38 Å, O at 1.54 Å and H at 1.81 Å beneath it as cut"}, "method": {"name": "r²SCAN on a slab, with HSE06 for the band edges that are marked so", "program": "dft", "known_error": "Magnets with a gap are untested, and on ten faces of other crystals ionisation energies were on average 0.8 eV too low in r²SCAN and 0.4 eV off in HSE06, and up to 1.7 and 1.1 too low."}, "notes": ["The slab was started in the crystal's magnetic order, and no other was tried at the face.", "The band edges are the crystal's own, and leave out the face's states in the gap.", "The moments are sizes, for each element's outermost atoms, however deep those lie. Each is within a sphere whose radius is about 0.4 of its atom's shortest bond, so a change in that bond at the face changes the value by that alone.", "The cut isn't flat, but goes round some atoms.", "The cut breaks 6.5 Cu–O (1.97 to 1.99 Å) bonds per nm², besides 3.2 H···O (1.80 Å) hydrogen bonds, for the two new faces together.", "The slab's atoms weren't shaken in DFT, so any distortion that orders the orbitals at the face may have been missed. In our tests with a U on six faces whose ions have a choice of orbitals, shaking lowered two surface energies, by 12 and 23%.", "The slab is bare and stoichiometric. A learned potential (PET-OMat) chose its cut and starting positions, from which r²SCAN relaxed it, with its middle held. A reconstruction may have been missed.", "The remaining notes are on the crystal's structure and ground state.", "r²SCAN can choose the wrong magnetic order, or give one to a crystal that really has none."], "caution": "Some of these results are doubtful; see the notes after them.", "values": {"surface_energy_J_per_m2": 0.7, "ionisation_energy_eV": 9.13, "electron_affinity_eV": 7.49, "ionisation_energy_hse06_eV": 11.08, "electron_affinity_hse06_eV": 6.9, "gap_at_face_eV": 0.72, "filled_surface_states_above_valence_top_eV": 0.61, "empty_surface_states_below_conduction_bottom_eV": 0.31, "tensile_surface_stress_averaged_over_directions_N_per_m": 0.2, "outer_atoms_move_out_from_slab_middle_A": {"O": 0.35}, "moment_within_spheres_of_topmost_atoms_μB": {"Cu": 0.58}, "their_moment_within_spheres_in_the_crystal_μB": {"Cu": 0.71}}, "structure": {"cell": {"a": 16.051, "c": 6.656}, "sites": [["Cu", "18f", 0.0111, 0.2625, 0.1769], ["H", "18f", 0.0239, 0.8574, 0.2943], ["P", "18f", 0.0655, 0.4997, 0.2494], ["O", "18f", 0.0091, 0.6057, 0.7205], ["O", "18f", 0.025, 0.5658, 0.3095], ["O", "18f", 0.0464, 0.1788, 0.7263], ["O", "18f", 0.085, 0.234, 0.3632]], "relaxed_in": "r²SCAN", "starting_structure": "a measured one from the Crystallography Open Database", "slab": {"atoms": 252, "thickness_A": 24.1, "surface_cell": {"a": 10.27, "b": 12.83, "gamma": 69.3}}}, "ground_state": {"method": "r²SCAN", "program": "dft", "energy_above_hull_meV_per_atom": 0, "magnetic_order": "antiferromagnetic"}, "notes_on_the_results": {"notes": ["Those differ slightly, which adds to the error of any difference between the runs, and can by itself fail a check.", "HSE06 changes the step in potential across the face by 0.7 eV, far more than usual, so its band edges are less sure.", "Another cut of this face, which the learned potential puts about as low or lower, wasn't calculated to the end or failed a check.", "The remaining notes are on the crystal's structure and ground state.", "Without a U, the gap in r²SCAN of a compound with moments on an open d shell can be several times too narrow."]}, "run_times": {"this_property": ["The learned potential PET-OMat, first guess at the structure, which DFT may not use (84 atoms): 11 s on 4 vCPUs (Intel Xeon).", "The learned potential PET-OMat, screening and relaxations of candidate slabs, 6 runs: from 9 s (at most 96 atoms) to 18 min (at most 200 atoms, 4 faces) on 16 vCPUs, summing to 35 min.", "r²SCAN relaxation in a fixed cell, 10 runs (spin-polarised, cell with vacuum): from 2.6 min (168 atoms, 2 k-points, 9 steps) to 17 min (252 atoms, 6 k-points, 9 steps) on 16 vCPUs, summing to 82 min.", "r²SCAN single point, 24 runs (spin-polarised): from 19 s (84 atoms, 12 k-points) to 18 min (252 atoms, 9 k-points, cell with vacuum) on 16 vCPUs, summing to 85 min.", "r²SCAN single point (252 atoms, 30 k-points, spin-polarised, cell with vacuum): 29 min on 32 vCPUs (Intel Xeon).", "r²SCAN single point with band energies, 6 runs (spin-polarised): from 17 s (84 atoms, 2×2×2 k-mesh, bands at 1 k-point) to 17 min (252 atoms, 9 k-points, bands at 14 k-points, cell with vacuum) on 16 vCPUs, summing to 56 min.", "HSE06 single point with band energies (84 atoms, 4 k-points, bands at 2 k-points, spin-polarised): 2.0 min on 32 vCPUs (Intel Xeon).", "HSE06 single point, 4 runs (168 atoms, spin-polarised, cell with vacuum): from 12 min (2 k-points) to 51 min (4 k-points) on 16 vCPUs (Intel Xeon), summing to 1.8 h.", "HSE06 single point (168 atoms, 4 k-points, spin-polarised, cell with vacuum): 17 min on 32 vCPUs (Intel Xeon).", "r²SCAN relaxation in a fixed cell (168 atoms, 4 k-points, spin-polarised, cell with vacuum, 16 steps): 3.2 h on 16 vCPUs (Intel Xeon).", "Together these used 174 vCPU-hours.", "These runs were for 6 cuts of its faces together."]}}